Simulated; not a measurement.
{"conductor": "OsAl (CsCl type)", "space_group": "Pm-3m (221)", "shape": "a free-standing wire along [110]", "atoms_in_the_bare_cut's_repeat": "Al18Os18", "nominal_diameter_nm_at_r²SCAN's_lattice": 1.21, "series": ["The wires of OsAl (CsCl type) along [110]", "Conductors' bare wires of about 1.25 nm in diameter"], "about": "The ballistic conductance counts the channels that are open along the current, with the atoms at rest. It's the most that this perfect periodic structure could pass, with ideal contacts, and isn't a resistivity: a real line conducts far less once it's longer than a mean free path, and roughness can scatter its surface's states most.", "method": "Plane-wave PAW DFT in VASP, in r²SCAN, PBEsol, RPBE and PBEsol+SOC, at 450 eV, with the datasets Al and Os, about 11 Å of vacuum and no dipole correction. The structure is r²SCAN's, and in PBEsol and RPBE it's scaled evenly to that method's own bulk volume, without being relaxed again. PBEsol+SOC adds spin–orbit coupling to PBEsol's converged potential from a run with no spin, without further self-consistency. The self-consistent run, which gives the work function, has a Gaussian smearing of 0.06 eV, and k-points that span 60 Å or more. In its fixed potential we took the bands and their slopes at 45 k-points in r²SCAN, on a mesh that is 3 times as fine near the Fermi level. Our own script then continued each level linearly across its cell of that mesh, found the chemical potential at 300 K, and averaged the number of open channels over the electrons' energies. The bulk's values are calculated likewise, along the same direction. The nominal diameter and cross-section are those of a cylinder that holds the conductor's atoms at the bulk's mean volume for an atom. The excess energy is at 0 K, over as much of the bulk crystal as its atoms make. 1 fΩ m² is 10⁻¹⁵ Ω m², and one quantum is 77.5 µS.", "structure_found_by": "Of the round cuts of about this diameter through the crystal, we took the one that breaks the fewest bonds for its girth and keeps near the formula, by a count of bonds and not by DFT. It keeps r²SCAN's bulk lattice along its axis, in the shortest repeat. PBEsol relaxed all its atoms, both as cut and from a shaken start with no symmetry. The shaken one ended 0.035 eV lower, and r²SCAN then relaxed that. Longer repeats and other packings weren't searched, so it needn't be the lowest form, and a real wire might reconstruct or break up. r²SCAN's relaxation has 0.1 eV of smearing, and k-points that span 80 Å or more. With those it also tried a start with parallel moments and one with mixed signs. The cell is 0.050 eV lower with moments, so it was relaxed again with them, and the other methods start from those. Each method's final run also started from larger moments, whose state is taken, with no further relaxation, if it's over 3 meV lower. Another magnetic order may be lower still.", "tests": "Our sums gave free electrons' exact conductance within 1% in one, two and three dimensions, but they can miscount at a node or a small gap, usually upwards, unless the mesh there is very fine. Several metals' bulk conductances are within about 1% of those that a second code, our DFT code, gave by another method, and CoSi's and CuAl2's within 3%. A finer mesh moved most tested bulks' by at most about 1%. In six wires, of Cu, Ru, Mo, NiAl, CoSi and NbAs, a cutoff of 600 eV, 5 Å more vacuum or denser k-points in the self-consistent run moved r²SCAN's conductance by at most 1.3%, its excess energy by 0.2% and its work function by 0.09 eV (2%). Two other settings matter more. ", "lab_check": "The conductance hasn't been checked against measurements. The work functions missed our check, on 24 clean faces of ten elements, in films of 1.5 nm or more, against Derry, Kern and Worth's recommended values (as arXiv:1902.07811 quotes them). On average r²SCAN's were 0.28 eV (5.9%) off, PBEsol's 0.20 eV (4.2%) and RPBE's 0.41 eV (8.7%), mostly too low, where our mark was 5%. Their changes between faces were 38 to 43% off, against a mark of 35%, though about 89% had the right sign.", "doubts": ["Some of these results are doubtful; see the notes after them."], "results": {"r²SCAN": {"ballistic_conductance_along": {"[110]": {"in_quanta_of_2e2_over_h": 4.64, "per_area_of_the_cross_section_per_fOhm_m2": 0.314, "the_bulk's_per_fOhm_m2": 1.36, "over_the_bulk's": 0.231, "quanta_with_the_chemical_potential_shifted_by_eV": {"-0.2": 7.12, "-0.1": 5.43, "+0.1": 4.84, "+0.2": 5.47}, "percent_in_the_up_spin": 39, "conductivity_over_the_bulk's_if_all_states_had_one_lifetime": 0.0886}}, "density_of_states_at_the_chemical_potential_per_eV_and_atom_of_the_conductor": 0.476, "the_bulk's_density_of_states": 0.623, "work_function_eV": 4.53, "excess_energy_eV_per_atom": 0.833, "excess_energy_per_nominal_surface_J_m2": 2.99, "moments_in_the_atoms'_spheres_muB": {"least": -0.01, "most": 0.72, "sum": 3.15}}, "PBEsol": {"lengths_scaled_by": 0.9991, "ballistic_conductance_along": {"[110]": {"in_quanta_of_2e2_over_h": 5.73, "per_area_of_the_cross_section_per_fOhm_m2": 0.389, "the_bulk's_per_fOhm_m2": 1.37, "over_the_bulk's": 0.284, "quanta_with_the_chemical_potential_shifted_by_eV": {"-0.2": 6.15, "-0.1": 6.82, "+0.1": 4.76, "+0.2": 4.63}, "percent_in_the_up_spin": 52, "conductivity_over_the_bulk's_if_all_states_had_one_lifetime": 0.0662}}, "density_of_states_at_the_chemical_potential_per_eV_and_atom_of_the_conductor": 0.925, "the_bulk's_density_of_states": 0.643, "work_function_eV": 4.58, "excess_energy_eV_per_atom": 0.852, "excess_energy_per_nominal_surface_J_m2": 3.06, "moments_in_the_atoms'_spheres_muB": {"least": 0.0, "most": 0.05, "sum": 0.14}}, "RPBE": {"lengths_scaled_by": 1.0117, "ballistic_conductance_along": {"[110]": {"in_quanta_of_2e2_over_h": 5.24, "per_area_of_the_cross_section_per_fOhm_m2": 0.347, "the_bulk's_per_fOhm_m2": 1.33, "over_the_bulk's": 0.26, "quanta_with_the_chemical_potential_shifted_by_eV": {"-0.2": 6.41, "-0.1": 6.77, "+0.1": 4.64, "+0.2": 4.58}, "percent_in_the_up_spin": 47, "conductivity_over_the_bulk's_if_all_states_had_one_lifetime": 0.0785}}, "density_of_states_at_the_chemical_potential_per_eV_and_atom_of_the_conductor": 0.799, "the_bulk's_density_of_states": 0.683, "work_function_eV": 4.4, "excess_energy_eV_per_atom": 0.726, "excess_energy_per_nominal_surface_J_m2": 2.55, "moments_in_the_atoms'_spheres_muB": {"least": 0.0, "most": 0.34, "sum": 1.52}}, "PBEsol+SOC": {"lengths_scaled_by": 0.9991, "ballistic_conductance_along": {"[110]": {"in_quanta_of_2e2_over_h": 5.44, "per_area_of_the_cross_section_per_fOhm_m2": 0.369, "the_bulk's_per_fOhm_m2": 1.25, "over_the_bulk's": 0.295, "quanta_with_the_chemical_potential_shifted_by_eV": {"-0.2": 6.08, "-0.1": 5.63, "+0.1": 5.7, "+0.2": 4.75}, "conductivity_over_the_bulk's_if_all_states_had_one_lifetime": 0.0795}}, "density_of_states_at_the_chemical_potential_per_eV_and_atom_of_the_conductor": 0.739, "the_bulk's_density_of_states": 0.63}}, "agreement_on_the_conductance_per_area": {"[110]": {"range_across_methods_as_percent_of_their_mean": 21, "it_is": "below the bulk's in every method"}}, "inside_the_wire": {"about": "In r²SCAN. The shares of the conductance along [110] weigh each state by its projections on the atoms' spheres, which favour d orbitals.", "a_bond_joins_atoms_of_the_ideal_cut_within_A": 3.12, "percent_of_the_bulk's_bonds_lost": 22, "mean_change_in_a_bond's_length_percent": -1.1, "widest_distance_across_between_nuclei_A": 10.9, "percent_of_atoms_that_lost_a_bond": 67, "percent_of_the_conductance_on_those": 69}, "structure_in_r²SCAN": {"repeat_A": [[4.2392, 0.0, 0.0]], "currents'_directions": {"[110]": [1.0, 0.0, 0.0]}, "atoms_A": [["Al", -0.002, 5.566, 9.006], ["Os", 2.119, 5.625, 10.436], ["Os", 2.117, 5.623, 7.512], ["Al", 2.12, 7.747, 8.946], ["Al", 2.12, 3.496, 8.958], ["Os", 0.004, 7.709, 10.391], ["Os", 0.001, 3.443, 10.43], ["Al", 0.001, 5.583, 11.911], ["Os", -0.004, 7.644, 7.507], ["Os", 0.0, 3.47, 7.556], ["Al", -0.003, 5.497, 6.225], ["Al", 2.135, 7.658, 11.858], ["Al", 2.121, 3.631, 11.791], ["Al", 2.115, 7.822, 6.051], ["Al", 2.119, 3.482, 5.995], ["Os", 2.123, 5.578, 13.493], ["Al", -0.019, 9.891, 8.921], ["Al", 0.0, 1.24, 8.913], ["Os", 2.093, 9.844, 10.403], ["Os", 2.119, 1.344, 10.402], ["Os", 2.107, 9.835, 7.466], ["Os", 2.119, 1.407, 7.487], ["Os", 0.018, 7.784, 13.409], ["Os", 0.0, 2.973, 13.414], ["Os", 2.116, 5.773, 4.65], ["Al", -0.035, 9.889, 11.789], ["Al", 0.0, 1.066, 11.645], ["Os", -0.005, 7.158, 4.518], ["Os", 0.0, 3.744, 4.571], ["Al", -0.009, 9.596, 5.966], ["Al", 0.001, 1.58, 5.945], ["Al", 0.003, 5.553, 14.65], ["Os", 2.079, 9.814, 13.024], ["Os", 2.12, 1.628, 13.039], ["Al", 2.137, 7.873, 14.633], ["Al", 2.12, 3.5, 14.789]], "their_moments_muB": [0.0, 0.01, 0.05, 0.0, -0.01, 0.1, 0.08, 0.0, 0.02, 0.08, -0.01, -0.01, 0.0, 0.0, 0.0, 0.0, -0.01, 0.0, 0.47, 0.31, 0.11, 0.34, 0.1, 0.0, 0.34, -0.01, 0.0, 0.26, -0.01, 0.0, -0.01, 0.0, 0.73, 0.1, 0.0, 0.0]}, "notes_on_the_results": {"doubts": ["It has moments in r²SCAN, unlike the bulk in these runs. r²SCAN tends to overestimate a metal's moments, so they may be too large or spurious.", "The methods differ by over half on the largest moment, which is part of their spread.", "PBEsol's state has some spin, which PBEsol+SOC leaves out, so their difference needn't have the size, or even the sign, of spin–orbit coupling's own effect."]}, "run_times": ["r²SCAN relaxation of a bulk crystal, in VASP (2 atoms): 13 s on 16 vCPUs (AMD EPYC).", "r²SCAN bands of a bulk crystal, in VASP (2 atoms): 427 s on 16 vCPUs (AMD EPYC).", "PBEsol relaxation of a bulk crystal, in VASP, 2 runs (2 atoms): 7 to 10 s each on 16 vCPUs (AMD EPYC, Intel Xeon).", "PBEsol bands of a bulk crystal, in VASP (2 atoms): 176 s on 16 vCPUs (AMD EPYC).", "RPBE relaxation of a bulk crystal, in VASP, 2 runs (2 atoms): 8 to 12 s each on 16 vCPUs (AMD EPYC).", "RPBE bands of a bulk crystal, in VASP (2 atoms): 134 s on 16 vCPUs (Intel Xeon).", "PBEsol bands with spin–orbit coupling of a bulk crystal, in VASP (2 atoms): 697 s on 16 vCPUs (AMD EPYC).", "PBEsol relaxation of a wire, in VASP, 2 runs (36 atoms): 1,604 to 2,455 s each on 32 vCPUs (AMD EPYC, Intel Xeon).", "r²SCAN relaxation of a wire, in VASP, 2 runs (36 atoms): 1,932 to 2,046 s each on 32 vCPUs (AMD EPYC).", "r²SCAN single point of a wire, in VASP, 3 runs (36 atoms): 1,083 to 3,315 s each on 32 vCPUs (AMD EPYC, Intel Xeon).", "r²SCAN relaxation of a wire, in VASP, which ended unfinished, 3 runs (36 atoms): 2,882 to 5,287 s each on 32 vCPUs (AMD EPYC).", "r²SCAN bands of a wire, in VASP (36 atoms): 5,429 s on 32 vCPUs (Intel Xeon).", "r²SCAN single point of a bulk crystal, in VASP (2 atoms): 95 s on 16 vCPUs (AMD EPYC).", "PBEsol bands of a wire, in VASP (36 atoms): 3,129 s on 32 vCPUs (AMD EPYC).", "PBEsol single point of a wire, in VASP (36 atoms): 601 s on 32 vCPUs (Intel Xeon).", "PBEsol single point of a bulk crystal, in VASP (2 atoms): 38 s on 16 vCPUs (AMD EPYC).", "RPBE bands of a wire, in VASP (36 atoms): 2,599 s on 32 vCPUs (AMD EPYC).", "RPBE single point of a wire, in VASP (36 atoms): 744 s on 32 vCPUs (AMD EPYC).", "RPBE single point of a bulk crystal, in VASP (2 atoms): 53 s on 16 vCPUs (AMD EPYC).", "PBEsol bands with spin–orbit coupling of a wire, in VASP (36 atoms): 6,370 s on 32 vCPUs (AMD EPYC)."]}